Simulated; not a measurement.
{"formula": "VRuIrPt", "space_group": "Pmmm", "property": "optical response and colour of a metal", "method": {"name": "r²SCAN", "program": "dft", "known_error": "In our tests on 21 metals, its reflectance near 633 nm missed the measured one by 4 percentage points in the median, but by 19 to 28 in copper, TiN and AuAl₂, and in an earlier test by 38 in VN."}, "notes": ["The spectrum is that of independent particles, without local fields or spin–orbit coupling. The free electrons' damping isn't calculated, but taken as 0.1 eV. The transitions between bands are smeared by 0.1 eV, and their lifetimes, which would smooth peaks and dips, are left out.", "A reflectance is a flat surface's at normal incidence, and the colour is that of its mirror reflection in daylight. They and ε are means over polarisations. The film is free-standing and has that mean ε, and the sunlight is AM1.5G. The sphere is far smaller than the wavelength, and a value for a range is a mean over photon energy.", "The lowest plasmon is taken as the first energy at which ε₁ rises through zero with an ε₂ under 2, or under 5 if that zero is sharp."], "structure": {"cell": {"a": 3.762, "b": 3.817, "c": 3.866}, "sites": [["V", "1a", 0, 0, 0], ["Ru", "1f", 0.5, 0.5, 0], ["Ir", "1d", 0.5, 0, 0.5], ["Pt", "1g", 0, 0.5, 0.5]], "relaxed_in": "r²SCAN", "starting_structure": "a calculated one from the Alexandria database"}, "values": {"unscreened_plasma_energy_of_free_electrons_eV": 5.45, "least_unscreened_plasma_energy_over_polarisations_eV": 5.1, "polarisation_of_plasmon_and_onset": "along c", "lowest_plasmon_eV": null, "interband_onset_eV": null, "reflectance_percent": {"450 nm": 71, "550 nm": 70, "633 nm": 68, "650 nm": 68}, "permittivity_at_633_nm": {"ε1": -2.0, "ε2": 52}, "interband_ε2": {"0.5 eV": 45, "0.75 eV": 67, "1 eV": 73, "1.25 eV": 70, "1.5 eV": 59, "2 eV": 51, "3 eV": 27, "5 eV": 7.3}, "plasmonic_quality_−ε1/ε2_at_633_nm": 0.04, "colour_CIELAB": {"L*": 87, "a*": -1, "b*": -1, "C*": 2}, "sunlight_absorbed_by_an_opaque_piece_percent": 30, "daylight_through_a_10_nm_film_percent": 7, "width_of_hyperbolic_range_eV": 0.0, "absorption_of_a_small_sphere_in_water_um2_per_um3": {"400 to 700 nm": 6.1, "700 to 1350 nm": 2.2}, "mean_interband_ε2_from_800_to_2500_nm": 65}, "ground_state": {"method": "r²SCAN", "program": "dft", "energy_above_hull_meV_per_atom": 13, "magnetic_order": "none"}, "notes_on_the_results": {"notes": ["The free electrons' plasma energy is 5.45 eV (5.1 along a, 5.4 along b and 5.9 along c). The plasmon is given for light polarised along c, where the crystal conducts best. That polarisation's ε₁ first rises through zero at 1.05 eV, but with an ε₂ of 56 that is too damped to count as a plasmon. That polarisation has no plasmon up to 24 eV.", "Up to 8 eV, the mean ε₂ of the transitions between bands has a local peak of 73 at 1.0 eV. For light polarised along c, the ε₂ of the transitions between bands is already over 1 at 0.3 eV, the lowest energy that is looked at, so no onset is given.", "The absorption of a small sphere of it in water has no strong, clear peak between 0.5 and 5 eV, but rises to 54 μm² per μm³ by 5 eV. The sphere's plasmon needs ε₁ near −3.5 and a small ε₂.", "From 0.51 eV to 1.05 eV, ε₁ is negative for one polarisation and positive for another, and that is the widest of several such stretches. But to count as hyperbolic it has to be larger in size than ε₂ in both, and no such range is 0.05 eV wide. Within that stretch it comes nearest at 0.54 eV, where ε is 14 + 56i along a, −7.7 + 57i along b and −25 + 92i along c."]}, "run_times": {"this_property": ["r²SCAN single point with independent-particle optics (4 atoms, 1,024 k-points, 72 bands, k·p interpolation between the k-points): 65 s on 4 vCPUs (AMD EPYC)."]}}